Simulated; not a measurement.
{"formula": "AgCu2PS4", "space_group": "Pmn2_1", "property": "core-level shift in X-ray photoemission", "of": {"line": "Cu 2p", "reference": "copper, in space group 225"}, "method": {"name": "r²SCAN without spin–orbit coupling, with a core electron taken out of one atom in a supercell of 32 atoms, and the valence electrons relaxed (ΔSCF). Our own script subtracts the reference crystal's result", "program": "VASP 6.6.1, with our DFT code and pydefect 0.10.1 for a charged supercell's images", "known_error": "In our tests on 31 lines of mostly covalent crystals with a gap and no oxygen or halogen, it missed the measured shifts by 0.3 eV on average, usually too high, and by about 0.9 in diamond, AlN and ZnS, while in ionic oxides most shifts were about 1 eV too high."}, "notes": ["The hole leaves the supercell charged. The screening part includes a correction of +0.32 eV for its periodic images, with the electrons' permittivity of 7.6 to 8.1 that our DFT code gives in r²SCAN.", "Counted from the valence band's top, as the known error's measurements of such crystals are too, a shift tells as much of that top as of the atom's charge. Counted from the Fermi level, as most spectra are, the line would lie higher by up to that top's real distance from the conduction band. The top is r²SCAN's, whose error differs between kinds of state, so a small shift between two crystals with unlike tops may be the functional's.", "A positive shift is a higher binding energy than the reference's. The initial-state part is from the level's depth in the ground state, and the screening part is positive where the hole is screened less well than in the reference. Satellites, vibrations and surfaces are left out.", "The level's depth is from the crystal's own cell, and the screening part from two runs of the supercell with the same settings, with the hole and without. There the hole's atom is a species of its own, and the others may have softer PAW files.", "The reference was calculated at its measured structure.", "The remaining notes are on the crystal's structure and ground state.", "r²SCAN puts Cu's and Ag's filled d levels too high, so such a compound's gap is typically 0.6 to 1.1 eV too narrow, and can close."], "structure": {"cell": {"a": 7.634, "b": 6.267, "c": 6.176}, "sites": [["Ag", "2a", 0, 0.1481, 0], ["Cu", "4b", 0.2486, 0.3189, 0.501], ["P", "2a", 0, 0.813, 0.5087], ["S", "2a", 0, 0.1344, 0.5936], ["S", "2a", 0, 0.7789, 0.1741], ["S", "4b", 0.2204, 0.6624, 0.6334]], "relaxed_in": "r²SCAN", "starting_structure": "a calculated one from the Materials Project"}, "values": {"binding_energy_from_the_valence_band_top_eV": 932.46, "binding_energy_shift_eV": -0.24, "initial_state_part_eV": -1.21, "screening_part_eV": 0.97, "counted_from": "the valence band's top", "reference_counted_from": "the Fermi level"}, "ground_state": {"method": "r²SCAN", "program": "our DFT code", "energy_above_hull_meV_per_atom": 0, "magnetic_order": "none"}, "run_times": {"this_property": ["Our DFT code, r²SCAN DFPT permittivity and Born charges with their ground state (16 atoms, 72 k-points, further k-points of its own for the field's response): 49 s on 16 vCPUs (AMD EPYC).", "pydefect, image-charge correction: 1 s on 4 vCPUs (AMD EPYC).", "Its runs, timed or not, include those on its reference."]}}